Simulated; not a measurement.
{"formula": "Ba4PbSe5", "space_group": "I4", "property": "relaxed structure and formation energy", "method": {"name": "r²SCAN+rVV10", "program": "dft"}, "notes": ["A learned potential took the relaxation's first steps, and DFT finished it. No distortion of lower symmetry was looked for, except any that an order of spins or orbitals brings, so the crystal may be unstable against one.", "The values with spin–orbit coupling rest on a further run, with no atom moved. All the others leave it out. In our tests on four compounds of Pb, formation energies lay 0.12 eV per atom below measured enthalpies on average without the coupling, and 0.03 below with it.", "The hull is built from a list of measured and predicted phases of these elements, in the same method. Most of those were relaxed by a learned potential and then loosely by DFT, which in a few left the potential's cell as it was.", "Without spin–orbit coupling, which lowers free atoms of Tl, Pb, Bi and Po, the cohesive energy is too high.", "A label such as Se1 counts that element's sites, in the structure's order.", "The formation energy is relative to bcc Ba, fcc Pb and trigonal Se.", "Our list of phases has no other structure of this formula, so none was compared.", "The gap in r²SCAN+rVV10 is typically 20 to 30% too narrow, by our tests.", "With spin–orbit coupling a gap in r²SCAN+rVV10 is usually too narrow, so it needn't be nearer the real one than the gap without."], "values": {"formation_energy_eV_per_atom": -2.04, "energy_above_hull_meV_per_atom": 10, "cohesive_energy_eV_per_atom": 4.59, "band_gap_eV": 2.53, "gap_is_direct": false, "least_direct_gap_eV": 2.66, "density_g_per_cm3": 5.48, "volume_Å3_per_atom": 34.86, "magnetic_order": "none", "formation_energy_with_spin_orbit_eV_per_atom": -2.019, "band_gap_with_spin_orbit_eV": 2.33, "least_direct_gap_with_spin_orbit_eV": 2.41, "dimensions_of_bonding": 3, "is_polar": true, "nearest_neighbours_Å": {"Pb–Se": 2.89, "Ba–Se": 3.26}, "neighbours": {"Ba": "6 Se at 3.26 to 3.33 Å [BaSe₆ octahedron, angles 85 to 93°]", "Pb": "5 Se (1 at 2.89 and 4 at 3.19 Å) [PbSe₅ square pyramid; 1 more Se at 3.68 Å]", "Se1": "1 Pb at 2.89 Å and 4 Ba at 3.26 Å", "Se2": "1 Pb at 3.19 Å and 5 Ba at 3.26 to 3.33 Å"}, "lowest_mixture_of_other_formulas": [{"formula": "BaSe", "space_group": "Fm-3m", "share_of_atoms": 0.8, "formation_energy_eV_per_atom": -2.395, "structure_is_from": "the Materials Project"}, {"formula": "PbSe", "space_group": "Fm-3m", "share_of_atoms": 0.2, "formation_energy_eV_per_atom": -0.669, "structure_is_from": "the Materials Project"}], "energy_above_that_mixture_meV_per_atom": 10}, "structure": {"cell": {"a": 10.306, "c": 6.564}, "sites": [["Ba", "8c", 0.0999, 0.2988, 0], ["Pb", "2a", 0, 0, 0.4761], ["Se", "2a", 0, 0, 0.0365], ["Se", "8c", 0.0973, 0.2936, 0.4992]], "relaxed_in": "r²SCAN+rVV10", "before_relaxation": {"source": "a calculated one from the Alexandria database", "space_group": "I4", "cell": {"a": 10.427, "c": 6.646}, "sites": [["Ba", "8c", 0.1004, 0.2989, 0], ["Pb", "2a", 0, 0, 0.4724], ["Se", "2a", 0, 0, 0.0353], ["Se", "8c", 0.0975, 0.2939, 0.499]]}}, "notes_on_the_results": {"notes": ["Through its 6 Se, Ba shares edges with 9 Ba and 2 Pb, and corners with 5 Ba (Ba–Se–Ba 172 to 178°) and 2 Pb. Through its 5 Se, Pb shares edges with 8 Ba, and corners with 8 Ba.", "The relaxed crystal is itself among the listed phases, one from Alexandria.", "No moments survive from a start with parallel spins.", "The band gap is indirect, from the zone-boundary point k = (0.5, 0, 0.5) to the zone-boundary point k = (0.5, 0.5, 0). The least direct gap lies at the zone-boundary point k = (0.5, 0.5, 0). Here k is in the reciprocal axes of the conventional cell."], "on_the_method": {"known_error": "On compounds with a large volume per atom in our tests, it missed measured formation enthalpies by 0.06 eV per atom and volumes by 1.7% on average. Its competing phases and elements may have used any of our builds. Put on one zero, their energies agreed within 0.13 meV per atom in nine of ten, but about one magnetic run in fifty ended in another state."}}, "run_times": {"relaxation_and_ground_state": ["The learned potential PET-MAD, first guess at the structure, which DFT may not use (10 atoms): 14 s on 4 vCPUs (AMD EPYC).", "r²SCAN+rVV10 single point, 3 runs (10 atoms): from 8 s (3×3×3 k-mesh) to 18 s (32 k-points, spin-polarised) on 4 vCPUs, summing to 43 s.", "r²SCAN+rVV10 relaxation (10 atoms, 32 k-points, 7 steps): 38 s on 4 vCPUs (Intel Xeon).", "r²SCAN+rVV10 single point with band energies, 2 runs (10 atoms, 32 k-points): 11 s (bands at 10 k-points) and 31 s (bands at 38 k-points) on 4 vCPUs (Intel Xeon).", "r²SCAN+rVV10 single point with band energies (10 atoms, 32 k-points, bands at 44 k-points): 9 s on 16 vCPUs (AMD EPYC).", "r²SCAN+rVV10+SOC single point with band energies, 2 runs (10 atoms, 3×3×3 k-mesh): 12 s (with a search for the band edges over many further k-points) and 16 s (bands at 9 k-points) on 16 vCPUs.", "Together these used 19 vCPU-minutes."]}}